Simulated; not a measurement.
{"material": "amorphous SiO₂/largely crystalline HfO₂ with an oxide layer of 50% Ba and 50% Sc", "family": "dipole layers between amorphous silica and largely crystalline hafnia", "design": {"dopant": "Sc", "codopant": "Ba", "share": 50}, "added_cations_1e14_per_cm2": {"Ba": 3.63, "Sc": 3.63}, "method": "Learned potentials made this structure. NEP89 quenched the two films, and PET-MAD relaxed them, and then, with every mass set to 25 u, melted the middle of the stack at 5000 K, held it at 3200 K for 4.5 ps, cooled it to 1400 K in 9 ps and then to 100 K, and relaxed it. r²SCAN at 500 eV (PAW, Γ point, dipole correction) then relaxed it for up to 12 steps, towards 0.12 eV/Å. Atoms tagged 0 stayed where the potentials put them, and those tagged 2 moved as one body. The undoped stacks' and crystalline oxides' values were calculated beforehand in the DFT code, with the same PAW files. A threshold shift is the vacuum step of a blank, which is the same stack with a layer of HfO₂, less this stack's.", "check_against_measurements": "This method missed its check: for six elements, differences between mean shifts were 0.32 V off, where 0.25 was allowed and predicting no change gives 0.44. That supports a large change's direction, and not its size. The other quantities are unchecked. No measured shift was compared for Ba. Measured with Sc alone, in other stacks: −0.05 V for a whole film of its oxide, with fixed charge taken out (Adachi et al., ECS Transactions 11(4), 157, 2007).", "limits": "There is no silicon channel, gate metal or fixed charge, and the layer was put at the interface by hand. The potentials have no explicit long-range electrostatics. PET-MAD's energies favour large dipoles more than r²SCAN's do, so it probably exaggerates differences between layers. The slab's free faces can set its gap. The melt's height is fixed by an assumed volume for each oxide, which the added thickness mostly repeats.", "note": "This is one small glass. Its step scatters from glass to glass by 0.6 to 1.2 V, depending on the layer, so only the mean of many is a prediction. A state's shares are as the DFT code divides it among the atoms, and another division would give other shares.", "zero_of_the_shifts": "The blank only adds HfO₂ to HfO₂, which should shift nothing, yet its vacuum step lies 0.26 ± 0.05 V from that of the stack with no layer, for an unknown cause. So the zero of these shifts is unsure by about that much, and those from the blank were mostly more negative than the measured ones.", "threshold_shift_of_all_cells_V": {"mean": -0.88, "standard_error": 0.081, "cells": 128, "mean_from_the_stack_with_no_layer": -0.615}, "r2SCAN": {"vacuum_step_hafnia_less_silica_eV": -0.981, "slab_gap_eV": 4.101, "highest_filled_state_shares": {"Si": 0.0, "O": 0.96, "Hf": 0.04, "Ba": 0.0, "Sc": 0.0}, "lowest_empty_state_shares": {"Si": 0.0, "O": 0.39, "Hf": 0.58, "Ba": 0.01, "Sc": 0.01}, "threshold_shift_V": -1.421, "largest_force_left_eV_per_angstrom": 0.109, "dopants": {"Ba": {"effective_coordination_number": 4.46, "oxygen_bond_angstrom": 2.695, "share_of_its_oxygens_on_Si": 0.56, "share_of_its_oxygens_on_Hf": 0.44}, "Sc": {"effective_coordination_number": 4.97, "oxygen_bond_angstrom": 2.066, "share_of_its_oxygens_on_Si": 0.44, "share_of_its_oxygens_on_Hf": 0.67}}, "Si_O_Si_bridges": 41, "oxygens_on_one_Si": 14, "O_O_bonds": 0}, "structure_from_the_learned_potentials": {"cell_angstrom": [10.5, 10.5, 29.0], "elements": "Si O O O O O Si Si Si O O Si O O O O Si O Si O O Si Si O O O Si O O Si O O Si Si O Si O Si O O Si Si Si O O O O O Si O O O O O O O O O Si O O O Si O Si O Si O O O Si O Hf Hf Hf O O O O O O O O O O O O Hf Hf Hf O O Hf Hf Hf O Hf Hf O Hf Hf O O O O O Hf O O O Hf Hf O Hf O O O Hf O Hf O O O O O O O O Hf O O O O O O Hf Hf Hf O Hf O O O O Ba O Ba Sc Sc O Sc Ba O O O Ba Sc O O O O O", "tags": "111000101110100101011000000101000111100011001001010100101011011010010101222211222112211111121122212121211122111121112212211112222212212122211122111111111111111111", "positions_angstrom": [[6.687, 6.667, 13.603], [8.985, 5.224, 9.833], [5.351, 9.715, 10.154], [1.648, 9.165, 5.604], [3.771, 7.743, 5.226], [7.476, 1.032, 5.867], [3.006, 2.013, 12.078], [8.667, 5.42, 8.28], [3.289, 5.788, 17.027], [1.864, 0.817, 12.31], [6.09, 3.681, 11.007], [5.131, 8.196, 6.013], [6.293, 9.882, 14.05], [7.151, 5.95, 8.16], [3.136, 3.356, 7.17], [6.378, 6.057, 12.101], [9.757, 3.975, 6.258], [8.011, 3.019, 13.632], [4.71, 3.02, 7.142], [4.167, 1.826, 10.956], [1.961, 4.34, 9.324], [0.182, 9.459, 6.22], [2.316, 7.725, 5.922], [6.136, 0.165, 7.889], [9.752, 8.157, 5.883], [8.655, 4.036, 7.446], [6.038, 0.501, 6.33], [2.68, 9.921, 10.374], [9.465, 2.635, 5.453], [2.301, 4.728, 10.883], [4.958, 1.707, 6.204], [1.26, 6.576, 5.503], [10.224, 6.617, 6.068], [4.019, 9.056, 10.69], [8.703, 0.052, 13.721], [5.481, 2.395, 10.189], [5.362, 7.473, 14.147], [5.891, 5.716, 7.172], [1.317, 1.88, 8.471], [0.708, 3.971, 6.975], [6.651, 10.34, 9.398], [5.27, 4.841, 11.862], [0.189, 0.71, 8.63], [9.818, 6.382, 7.639], [3.712, 9.606, 14.729], [0.458, 9.828, 7.796], [9.933, 0.17, 5.504], [6.738, 1.357, 10.167], [9.016, 1.282, 6.221], [2.117, 3.296, 11.695], [6.062, 6.858, 5.997], [0.181, 0.384, 10.229], [9.345, 1.273, 7.841], [4.539, 5.926, 8.063], [3.734, 7.649, 9.918], [2.402, 7.455, 7.533], [7.821, 7.874, 13.305], [9.585, 5.311, 5.33], [1.317, 10.164, 11.245], [3.911, 5.124, 11.008], [4.741, 8.423, 7.584], [4.238, 8.858, 12.306], [7.889, 9.244, 14.207], [5.104, 2.772, 8.686], [4.874, 9.011, 13.837], [5.697, 9.625, 5.507], [1.774, 3.389, 8.04], [1.335, 5.8, 11.507], [5.662, 4.224, 6.572], [7.31, 5.701, 14.718], [3.788, 7.325, 8.34], [7.958, 9.508, 9.598], [4.227, 4.556, 23.334], [7.728, 9.808, 23.352], [5.977, 1.892, 22.237], [7.727, 0.776, 21.96], [2.489, 7.369, 20.156], [4.138, 3.222, 18.758], [5.979, 8.514, 23.721], [4.228, 3.303, 21.749], [7.731, 8.558, 21.767], [8.374, 9.425, 18.904], [5.176, 1.118, 17.599], [5.975, 5.703, 23.767], [5.974, 0.457, 23.773], [7.147, 1.971, 18.915], [5.623, 6.974, 20.186], [10.223, 9.134, 19.329], [5.834, 3.079, 17.655], [3.179, 1.401, 18.189], [5.708, 8.696, 17.983], [4.227, 0.776, 21.952], [0.98, 6.183, 19.335], [4.34, 4.971, 19.945], [4.227, 9.81, 23.349], [0.727, 0.777, 21.953], [0.727, 4.557, 23.339], [8.176, 3.551, 19.552], [4.23, 8.555, 21.766], [9.894, 0.185, 15.878], [7.726, 4.556, 23.338], [0.679, 7.788, 18.08], [2.477, 0.46, 23.77], [7.691, 4.145, 17.488], [1.32, 2.437, 17.859], [0.165, 10.263, 17.693], [2.479, 7.146, 22.246], [9.474, 3.264, 23.712], [0.603, 1.693, 15.15], [6.268, 4.414, 19.554], [4.364, 8.458, 19.537], [0.903, 3.084, 19.684], [9.48, 8.516, 23.723], [6.57, 10.408, 18.588], [9.992, 4.626, 19.281], [2.92, 7.136, 16.194], [7.728, 6.031, 21.954], [9.476, 1.894, 22.241], [3.032, 9.813, 18.313], [9.479, 7.147, 22.247], [2.479, 5.704, 23.767], [8.427, 1.631, 15.997], [5.447, 10.122, 20.076], [9.771, 7.238, 20.053], [2.239, 4.672, 20.049], [2.478, 3.264, 23.705], [0.723, 3.304, 21.755], [9.478, 0.459, 23.774], [2.477, 1.893, 22.236], [7.727, 3.304, 21.752], [2.334, 4.382, 14.807], [9.477, 5.704, 23.767], [0.729, 6.029, 21.953], [9.588, 2.149, 20.108], [0.728, 8.554, 21.765], [8.099, 3.992, 15.441], [0.727, 9.811, 23.348], [5.978, 7.146, 22.246], [5.976, 3.262, 23.706], [1.163, 3.481, 16.07], [0.757, 8.884, 11.96], [4.43, 4.715, 16.52], [4.229, 6.029, 21.948], [2.477, 8.516, 23.719], [8.898, 3.123, 11.21], [1.095, 9.595, 15.265], [2.071, 6.957, 13.615], [7.23, 1.449, 14.46], [1.965, 8.801, 16.89], [9.972, 4.394, 15.676], [4.146, 3.488, 14.875], [9.304, 7.733, 10.699], [8.424, 9.077, 15.717], [1.8, 5.169, 17.471], [6.098, 2.861, 15.595], [7.448, 6.894, 18.295], [2.36, 0.685, 14.655], [3.068, 1.929, 16.134], [2.362, 1.716, 20.102], [3.677, 1.918, 13.534], [4.874, 4.436, 13.333], [4.017, 6.283, 18.421]]}, "structure_after_r2SCAN": {"cell_angstrom": [10.5, 10.5, 29.0], "elements": "Si O O O O O Si Si Si O O Si O O O O Si O Si O O Si Si O O O Si O O Si O O Si Si O Si O Si O O Si Si Si O O O O O Si O O O O O O O O O Si O O O Si O Si O Si O O O Si O Hf Hf Hf O O O O O O O O O O O O Hf Hf Hf O O Hf Hf Hf O Hf Hf O Hf Hf O O O O O Hf O O O Hf Hf O Hf O O O Hf O Hf O O O O O O O O Hf O O O O O O Hf Hf Hf O Hf O O O O Ba O Ba Sc Sc O Sc Ba O O O Ba Sc O O O O O", "tags": "111000101110100101011000000101000111100011001001010100101011011010010101222211222112211111121122212121211122111121112212211112222212212122211122111111111111111111", "positions_angstrom": [[6.338, 6.807, 13.558], [8.943, 5.201, 9.838], [5.176, 9.813, 10.11], [1.648, 9.165, 5.604], [3.771, 7.743, 5.226], [7.476, 1.032, 5.867], [2.846, 2.06, 12.02], [8.667, 5.42, 8.28], [2.725, 5.911, 16.888], [1.709, 0.852, 12.226], [5.903, 3.734, 11.036], [5.131, 8.196, 6.013], [5.901, 10.008, 13.981], [7.151, 5.95, 8.16], [3.136, 3.356, 7.17], [6.101, 6.167, 12.059], [9.757, 3.975, 6.258], [7.513, 3.136, 13.54], [4.71, 3.02, 7.142], [4.013, 1.863, 10.911], [1.875, 4.374, 9.285], [0.182, 9.459, 6.22], [2.316, 7.725, 5.922], [6.136, 0.165, 7.889], [9.752, 8.157, 5.883], [8.655, 4.036, 7.446], [6.038, 0.501, 6.33], [2.489, 9.92, 10.272], [9.465, 2.635, 5.453], [2.13, 4.774, 10.842], [4.958, 1.707, 6.204], [1.26, 6.576, 5.503], [10.224, 6.617, 6.068], [3.858, 9.118, 10.623], [8.295, 0.21, 13.629], [5.372, 2.426, 10.213], [4.998, 7.591, 14.104], [5.891, 5.716, 7.172], [1.317, 1.88, 8.471], [0.708, 3.971, 6.975], [6.545, 10.375, 9.435], [5.049, 4.913, 11.829], [0.189, 0.71, 8.63], [9.818, 6.382, 7.639], [3.297, 9.696, 14.628], [0.458, 9.828, 7.796], [9.933, 0.17, 5.504], [6.624, 1.38, 10.236], [9.016, 1.282, 6.221], [1.95, 3.339, 11.65], [6.062, 6.858, 5.997], [0.051, 0.416, 10.21], [9.345, 1.273, 7.841], [4.539, 5.926, 8.063], [3.673, 7.677, 9.901], [2.402, 7.455, 7.533], [7.457, 8.014, 13.237], [9.585, 5.311, 5.33], [1.168, 10.175, 11.196], [3.728, 5.182, 10.928], [4.741, 8.423, 7.584], [3.971, 8.971, 12.237], [7.499, 9.396, 14.118], [5.104, 2.772, 8.686], [4.503, 9.127, 13.79], [5.697, 9.625, 5.507], [1.774, 3.389, 8.04], [1.129, 5.843, 11.411], [5.662, 4.224, 6.572], [6.925, 5.86, 14.698], [3.788, 7.325, 8.34], [7.817, 9.509, 9.692], [3.58, 4.698, 23.157], [7.08, 9.951, 23.176], [5.329, 2.034, 22.061], [7.08, 0.919, 21.783], [1.842, 7.513, 19.979], [3.494, 3.363, 18.596], [5.331, 8.656, 23.545], [3.58, 3.445, 21.572], [7.083, 8.7, 21.59], [7.779, 9.591, 18.752], [4.569, 1.262, 17.484], [5.327, 5.846, 23.59], [5.326, 0.6, 23.597], [6.531, 2.107, 18.792], [5.004, 7.124, 20.017], [9.615, 9.248, 19.168], [5.23, 3.225, 17.546], [2.572, 1.538, 18.049], [5.092, 8.868, 17.824], [3.58, 0.918, 21.775], [0.338, 6.302, 19.169], [3.695, 5.098, 19.8], [3.579, 9.952, 23.172], [0.079, 0.919, 21.776], [0.079, 4.7, 23.163], [7.556, 3.695, 19.407], [3.582, 8.698, 21.589], [9.439, 0.374, 15.715], [7.078, 4.698, 23.161], [0.044, 7.885, 17.905], [1.829, 0.602, 23.593], [7.126, 4.27, 17.378], [0.704, 2.544, 17.67], [-0.364, 10.376, 17.549], [1.831, 7.288, 22.07], [8.826, 3.406, 23.536], [0.151, 1.831, 14.889], [5.624, 4.544, 19.385], [3.745, 8.607, 19.383], [0.264, 3.2, 19.495], [8.832, 8.658, 23.546], [5.964, 10.555, 18.463], [9.381, 4.757, 19.101], [2.371, 7.262, 16.061], [7.08, 6.174, 21.777], [8.829, 2.037, 22.065], [2.432, 9.942, 18.166], [8.831, 7.289, 22.071], [1.831, 5.847, 23.59], [7.952, 1.793, 15.875], [4.846, 10.253, 19.946], [9.134, 7.369, 19.877], [1.596, 4.796, 19.872], [1.831, 3.407, 23.528], [0.075, 3.446, 21.579], [8.83, 0.602, 23.597], [1.83, 2.035, 22.059], [7.079, 3.446, 21.576], [1.879, 4.493, 14.602], [8.829, 5.847, 23.591], [0.081, 6.171, 21.776], [8.959, 2.282, 19.937], [0.08, 8.697, 21.589], [7.613, 4.081, 15.37], [0.079, 9.953, 23.172], [5.33, 7.289, 22.069], [5.328, 3.404, 23.53], [0.693, 3.6, 15.874], [0.589, 8.92, 11.93], [3.902, 4.86, 16.401], [3.581, 6.171, 21.772], [1.83, 8.659, 23.543], [8.767, 3.093, 11.322], [0.649, 9.774, 15.137], [1.834, 7.054, 13.507], [6.702, 1.589, 14.362], [1.368, 8.908, 16.775], [9.488, 4.477, 15.492], [3.689, 3.625, 14.757], [9.128, 7.687, 10.748], [8.01, 9.229, 15.629], [1.245, 5.261, 17.274], [5.605, 2.97, 15.512], [6.806, 7.038, 18.076], [1.946, 0.79, 14.532], [2.538, 2.101, 15.993], [1.726, 1.848, 19.932], [3.473, 1.959, 13.488], [4.559, 4.566, 13.284], [3.4, 6.419, 18.289]]}, "run_times": ["melt and quench of 2 cells with the learned potential PET-MAD, 64 runs (162 atoms): 1,989 to 7,762 s each on 4 vCPUs (AMD EPYC, Intel Xeon).", "r²SCAN relaxation, 128 runs (162 atoms): 109 to 644 s each on 16 vCPUs (AMD EPYC, Intel Xeon).", "HSE06 single point, 4 runs (162 atoms): 524 to 730 s each on 16 vCPUs (AMD EPYC)."]}